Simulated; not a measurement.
{"formula": "AgAu6Zn3", "space_group": "P2_1/m", "property": "plasma frequency and Fermi velocity", "method": {"name": "r²SCAN", "program": "The DFT code and BoltzTraP2 26.3.1", "known_error": "In our tests on 28 metals, its plasma frequencies missed the measured ones by 13% in the median and were mostly too high, most of all in the magnets Fe and FeSn, at 1.7 and 2.6 times the measured."}, "notes": ["BoltzTraP2 interpolated the bands from 10230 irreducible k-points. The sums over the Fermi surface are at 300 K, without spin–orbit coupling. The plasma frequency is Drude's, unscreened. All electrons are taken to have one mean free path λ, which isn't calculated. Correlations that make electrons heavier are left out."], "caution": "Some of these results are doubtful; see the notes after them.", "values": {"plasma_frequency_eV": 7.13, "rms_fermi_velocity_1e5_m_per_s": 11.2, "resistivity_times_mean_free_path_1e-16_ohm_m2": 11.3, "lowest_plasma_frequency_eV": 6.74, "highest_plasma_frequency_eV": 7.55, "resistivity_times_mean_free_path_along_best_axis_1e-16_ohm_m2": 10.2, "resistivity_times_mean_free_path_along_worst_axis_1e-16_ohm_m2": 12.7}, "structure": {"cell": {"a": 8.493, "b": 4.228, "c": 9.166, "beta": 95.5}, "sites": [["Ag", "2e", 0.053, 0.25, 0.4049], ["Au", "2e", 0.1674, 0.25, 0.7181], ["Au", "2e", 0.3758, 0.25, 0.3084], ["Au", "2e", 0.5287, 0.25, 0.8996], ["Au", "2e", 0.7293, 0.25, 0.4823], ["Au", "2e", 0.8411, 0.25, 0.7901], ["Au", "2e", 0.9391, 0.25, 0.094], ["Zn", "2e", 0.245, 0.25, 0.0219], ["Zn", "2e", 0.4484, 0.25, 0.6033], ["Zn", "2e", 0.6538, 0.25, 0.1889]], "relaxed_in": "r²SCAN", "starting_structure": "a calculated one from the Alexandria database"}, "ground_state": {"method": "r²SCAN", "program": "dft", "energy_above_hull_meV_per_atom": 9, "magnetic_order": "none"}, "notes_on_the_results": {"notes": ["The plasma frequency is 7.55 eV along b, 7.06 at 2° from c and 6.74 at 2° from the normal to the bc plane, with a root mean square of 7.13. On their own k-mesh, these sums have 0.26 states per eV and atom at the Fermi level.", "The resistivity times λ is 10.2 × 10⁻¹⁶ Ω m² along b, 11.2 at 9° from c and 12.7 at 9° from the normal to the bc plane, with a harmonic mean of 11.3.", "These figures aren't quite converged: between the two densest k-meshes that were used, the lowest, the middle and the highest plasma frequency differ by 0.27, 0.21 and 0.20 eV, and their root mean square by 3%."]}, "run_times": {"this_property": ["r²SCAN single point with band energies, 36 runs (20 atoms, 150 k-points): from 33 s (bands at 72 k-points) to 2.3 min (bands at 569 k-points) on 16 vCPUs, summing to 50 min.", "BoltzTraP2, band interpolation and Boltzmann transport, 4 runs (20 atoms, 9 bands): from 8 s (72 irreducible k-points) to 16 s (1,277 irreducible k-points) on 4 vCPUs (AMD EPYC), summing to 52 s.", "BoltzTraP2, band interpolation and Boltzmann transport, 2 runs (20 atoms, 9 bands): 34 s (3,712 irreducible k-points) and 5.0 min (10,230 irreducible k-points) on 32 vCPUs (AMD EPYC).", "Together these used 16 vCPU-hours."]}}